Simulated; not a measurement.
{"guest": "Ir", "face": "CoSi₂(111)", "about": "Ir in place of Si, from the face inwards. That bears on whether it gathers at the face of a growing film of CoSi2, or is buried in it. The face was cut from the crystal with a = 5.35 Å, with Si outermost. ", "method": "Plane-wave PAW DFT in VASP 6.6.1, with its usual datasets at 450 eV. rev-vdW-DF2 made the structures, from the proposals of the learned potential PET-MAD. RPBE, BEEF-vdW and r²SCAN+rVV10 are single points on those, with all lengths scaled to each one's own lattice. The face is an ideal one, in a small cell with no other defect, and energies are electronic unless they say otherwise. The slab is Co16Si32, 10.7 Å thick with its lowest 12 atoms held, in a cell of 0.50 nm² by 24.3 Å. Its k-mesh is 3×3 for structures and 5×5 for energies, which are extrapolated from a Gaussian smearing of 0.2 eV, and have a dipole correction. The slab's runs have no spin, and each state was tested for a magnet from one start in rev-vdW-DF2. Against rev-vdW-DF2's, lengths are +0.7% in RPBE, +0.2% in BEEF-vdW, -0.7% in r²SCAN+rVV10. The guest is counted from solid Ir, and the atom that it replaces from solid Si, which needn't be in equilibrium with this compound.", "search": "One Si atom was replaced in each of 4 of its planes. At each site, PET-MAD relaxed 32 starts up to 1.5 Å off the site, and DFT the lowest one or two that stayed within 2.4 Å of it and left the other atoms on theirs. Any structure in which whole planes of the film had slid was set aside, even if lower, since these values are for the unfaulted film. The guest may be lower between the atoms, on top of the face, or where a neighbour has filled the site, none of which is sought here, and nor is any barrier.", "known_errors": ["Our check against measurements, mostly quoted ones, had only lone atoms in pure metals, with no halogen and only two on a lattice site. It added the interstitials' zero-point energies. For the deepest H's energy against the enthalpy of solution in the bulk, in 14 cases (H), rev-vdW-DF2 was off by a mean 0.11 eV (24% of their mean size), and by 21% in the changes between them, which met our mark. The first figure is 42% in RPBE, 52% in BEEF-vdW and 23% in r²SCAN+rVV10. For the face's state against the deepest, beside the enthalpy of segregation, in 15 cases (C, S, Si and H), rev-vdW-DF2 was off by a mean 0.29 eV (23% of their mean size), and by 56% in the changes between them, which missed our mark. The first figure is 25% in RPBE, 25% in BEEF-vdW and 30% in r²SCAN+rVV10. Those on a lattice site were off by 0.70 eV (50%) and 0.75 eV (79%), against measurements that we had marked beforehand as weak.", "In random samples, the differences between a case's states and tops moved by a mean 0.01 eV (1% of their mean size) and at most 0.10 eV, in 174 cases, with two more k-points each way in rev-vdW-DF2. Lone atoms' formation energies then moved by a mean 0.01 eV (1% of their mean size) and at most 0.14 eV, in 171 cases. The Bader charges' grid wasn't tested.", "Our DFT code, a second code with its own datasets, differed on the energies between states and tops by a mean 0.02 eV (1% of their mean size) and at most 0.14 eV, in 122 cases, and in r²SCAN+rVV10 by a mean 0.02 eV (1% of their mean size) and at most 0.15 eV, in 122 cases. It didn't repeat the formation energies.", "On lattice sites, a larger slab moved those differences in rev-vdW-DF2 by a mean 0.11 eV (13% of their mean size) and at most 0.53 eV, in 18 cases, and the formation energies by a mean 0.09 eV (5% of their mean size) and at most 0.59 eV, in 20 cases.", "Between the atoms, a larger slab moved those differences in rev-vdW-DF2 by a mean 0.08 eV (4% of their mean size) and at most 0.37 eV, in 9 cases, and the formation energies by a mean 0.05 eV (4% of their mean size) and at most 0.20 eV, in 9 cases.", "With three times the starts, on the same potential, 1 of 119 states and 1 of 15 tops were new or over 0.05 eV lower."], "sites": [{"site_under_the_outermost_atoms_Å": 0.0, "the_guest_lies": "beside or over the vacancy, rather than in it", "formation_energy_eV": {"rev-vdW-DF2": 0.67, "RPBE": 0.28, "BEEF-vdW": 0.3, "r²SCAN+rVV10": 0.6, "range": "0.39 eV, 84% of their mean size", "signs": "agree"}, "energy_over_that_at_6.1_Å_eV": {"rev-vdW-DF2": 0.31, "RPBE": 0.0, "BEEF-vdW": -0.06, "r²SCAN+rVV10": 0.19, "range": "0.37 eV, 264% of their mean size", "signs": "differ"}, "in_rev-vdW-DF2": {"move_off_the_site_Å": 2.11, "height_over_the_clean_face's_outermost_atoms_Å": -2.11, "nearest_neighbours_Å": {"Si": [2.46, 2.46, 2.46, 2.49, 2.49, 2.49, 2.51], "Co": [2.6, 2.6, 2.6, 2.69, 2.69, 2.69]}, "bader_charge_e": -1.17, "largest_move_of_a_film_atom_Å": 0.43, "it_and_its_neighbours_Å": "Ir 0.00 0.00 -2.11; Si -2.01 -1.16 -1.28; Si 2.01 -1.16 -1.28; Si 0.00 2.32 -1.28; Si -1.99 1.15 -3.06; Si 0.00 -2.30 -3.06; Si 1.99 1.15 -3.06; Si 0.00 0.00 -4.62; Co 0.00 -2.21 -0.74; Co 1.92 1.11 -0.74; Co -1.92 1.11 -0.74; Co -1.89 -1.09 -3.68; Co 1.89 -1.09 -3.68; Co 0.00 2.18 -3.68"}}, {"site_under_the_outermost_atoms_Å": 1.5, "the_guest_lies": "in the site", "formation_energy_eV": {"rev-vdW-DF2": 0.65, "RPBE": 0.54, "BEEF-vdW": 0.63, "r²SCAN+rVV10": 0.68, "range": "0.14 eV, 22% of their mean size", "signs": "agree"}, "energy_over_that_at_6.1_Å_eV": {"rev-vdW-DF2": 0.29, "RPBE": 0.26, "BEEF-vdW": 0.27, "r²SCAN+rVV10": 0.26, "range": "0.03 eV, 11% of their mean size", "signs": "agree"}, "in_rev-vdW-DF2": {"move_off_the_site_Å": 0.08, "height_over_the_clean_face's_outermost_atoms_Å": -1.38, "nearest_neighbours_Å": {"Co": [2.34, 2.34, 2.34, 2.37], "Si": [2.6, 2.6, 2.6, 2.71, 2.71, 2.71]}, "bader_charge_e": -0.62, "largest_move_of_a_film_atom_Å": 0.05, "it_and_its_neighbours_Å": "Ir 0.00 0.00 -1.38; Co -1.93 -1.11 -0.66; Co 0.00 2.23 -0.66; Co 1.93 -1.11 -0.66; Co 0.00 0.00 -3.75; Si -1.90 1.10 0.00; Si 1.90 1.10 0.00; Si 0.00 -2.20 0.00; Si 0.00 2.19 -2.98; Si -1.90 -1.10 -2.98; Si 1.90 -1.10 -2.98"}}, {"site_under_the_outermost_atoms_Å": 4.5, "the_guest_lies": "in the site", "formation_energy_eV": {"rev-vdW-DF2": 0.33, "RPBE": 0.25, "BEEF-vdW": 0.33, "r²SCAN+rVV10": 0.38, "range": "0.13 eV, 40% of their mean size", "signs": "agree"}, "energy_over_that_at_6.1_Å_eV": {"rev-vdW-DF2": -0.03, "RPBE": -0.03, "BEEF-vdW": -0.03, "r²SCAN+rVV10": -0.03, "range": "0.00 eV, of values near zero", "signs": "too near zero to tell"}, "in_rev-vdW-DF2": {"move_off_the_site_Å": 0.02, "height_over_the_clean_face's_outermost_atoms_Å": -4.51, "nearest_neighbours_Å": {"Co": [2.34, 2.35, 2.35, 2.36], "Si": [2.68, 2.68, 2.68, 2.7, 2.7, 2.7]}, "bader_charge_e": -0.55, "largest_move_of_a_film_atom_Å": 0.08, "it_and_its_neighbours_Å": "Ir 0.00 0.00 -4.51; Co -1.91 -1.10 -3.71; Co 0.00 2.20 -3.71; Co 1.91 -1.10 -3.71; Co 0.00 0.00 -6.88; Si -1.89 -1.09 -6.07; Si 1.89 -1.09 -6.07; Si 0.00 2.18 -6.07; Si 0.00 -2.19 -2.93; Si 1.90 1.10 -2.93; Si -1.90 1.10 -2.93"}}, {"site_under_the_outermost_atoms_Å": 6.1, "the_guest_lies": "in the site", "formation_energy_eV": {"rev-vdW-DF2": 0.36, "RPBE": 0.28, "BEEF-vdW": 0.36, "r²SCAN+rVV10": 0.41, "range": "0.13 eV, 37% of their mean size", "signs": "agree"}, "in_rev-vdW-DF2": {"move_off_the_site_Å": 0.04, "height_over_the_clean_face's_outermost_atoms_Å": -6.05, "nearest_neighbours_Å": {"Co": [2.34, 2.34, 2.34, 2.36], "Si": [2.68, 2.68, 2.68, 2.72, 2.72, 2.72]}, "bader_charge_e": -0.54, "largest_move_of_a_film_atom_Å": 0.09, "it_and_its_neighbours_Å": "Ir 0.00 0.00 -6.05; Co -1.91 1.10 -6.85; Co 0.00 -2.20 -6.85; Co 1.91 1.10 -6.85; Co 0.00 0.00 -3.69; Si -1.89 1.09 -4.50; Si 0.00 -2.18 -4.50; Si 1.89 1.09 -4.50; Si -1.90 -1.10 -7.65; Si 0.00 2.20 -7.65; Si 1.90 -1.10 -7.65"}}], "run_times": ["rev-vdW-DF2 single points on a crystal at several volumes in VASP, 3 runs (1 to 3 atoms): 359 to 395 s each on 16 vCPUs (AMD EPYC).", "RPBE single points on a crystal at several volumes in VASP, 3 runs (1 to 3 atoms): 23 to 37 s each on 16 vCPUs (AMD EPYC).", "BEEF-vdW single points on a crystal at several volumes in VASP, 3 runs (1 to 3 atoms): 226 to 445 s each on 16 vCPUs (AMD EPYC, Intel Xeon).", "r²SCAN+rVV10 single points on a crystal at several volumes in VASP, 3 runs (1 to 3 atoms): 80 to 367 s each on 16 vCPUs (AMD EPYC).", "a search with the learned potential PET-MAD, 5 runs (48 atoms): 49 to 72 s each on 16 vCPUs (AMD EPYC).", "rev-vdW-DF2 relaxation of a slab in VASP, with the learned potential PET-MAD choosing the steps, 6 runs (48 atoms): 259 to 484 s each on 16 vCPUs (AMD EPYC, Intel Xeon).", "rev-vdW-DF2 single point on a slab in VASP, with Bader's charges by critic2, 10 runs (48 atoms): 314 to 857 s each on 16 vCPUs (AMD EPYC, Intel Xeon).", "RPBE, BEEF-vdW and r²SCAN+rVV10 single points on a slab in VASP, 5 runs (48 atoms): 1,640 to 2,464 s each on 16 vCPUs (AMD EPYC, Intel Xeon).", "rev-vdW-DF2 test for spin in VASP, 5 runs (48 atoms): 405 to 835 s each on 16 vCPUs (AMD EPYC, Intel Xeon)."]}